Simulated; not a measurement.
{"formula": "CsOH", "space_group": "Pnma", "property": "refractive index and optical absorption", "method": {"name": "r²SCAN by independent particles, moved to HSE06's gap, without excitons, local fields, phonons or spin–orbit coupling", "program": "dft", "known_error": "In our tests on 54 crystals with direct gaps over 1.2 eV, it missed the refractive index measured below the gap by 3% on average, while Abbe numbers were about a quarter too high, and absorption near the edge was often only half the measured."}, "notes": ["The remaining notes are on the crystal's structure and ground state.", "The gap in r²SCAN is typically 20 to 30% too narrow, by our tests."], "structure": {"cell": {"a": 4.502, "b": 4.332, "c": 11.414}, "sites": [["Cs", "4c", 0.2466, 0.25, 0.1117], ["O", "4c", 0.222, 0.25, 0.844], ["H", "4c", 0.377, 0.25, 0.7849]], "relaxed_in": "r²SCAN", "starting_structure": "a calculated one from the Materials Cloud three-dimensional crystals database, as copied in the data set Massive Atomic Diversity"}, "values": {"refractive_index_at_long_wavelengths": 1.66, "electronic_permittivity": 2.76, "refractive_index_at_589_nm": 1.68, "birefringence_at_long_wavelengths": 0.006, "birefringence_at_589_nm": 0.007, "abbe_number": 46, "onset_of_direct_absorption_at_1_per_μm_eV": 5.54, "onset_above_band_gap_eV": 0.12, "onset_of_direct_absorption_at_10_per_μm_eV": 6.34, "direct_absorption_at_589_nm_per_μm": 0, "efficiency_of_an_ideal_solar_cell_0.5_μm_thick_by_direct_absorption_percent": 0.0}, "ground_state": {"method": "r²SCAN", "program": "dft", "energy_above_hull_meV_per_atom": 0, "magnetic_order": "none"}, "notes_on_the_results": {"notes": ["Every transition is moved up by 0.90 eV, which makes the least direct gap 5.43 eV, as in HSE06. That is also its band gap, to within 0.02 eV.", "The transition across r²SCAN's least direct gap, at Γ, is forbidden or nearly so: its Kane energy 2|p|²/m is under 0.01 eV. The first transition at that point whose mean Kane energy is 1 eV or more lies 0.33 eV higher.", "Some polarisation reaches 1 per μm at 5.52 eV, and at 5.67 eV all of them do, a spread of 0.15 eV. By axis, it is first reached at 5.54 eV along a, 5.52 eV along b and 5.67 eV along c.", "Up to 12 eV, the mean ε₂, smoothed, has peaks of 2.1 at 7.1 eV, 2.6 at 8.2 eV and 1.6 at 10.3 eV.", "The onsets share the error of HSE06's gap. In our tests on crystals other than halides to which it gave 4 to 6 eV, HSE06 missed 14 measured band gaps by 0.4 eV on average, nearly always too narrow, and 28 edges of absorption by as much, either way."]}, "run_times": {"this_property": ["HSE06 single point with band energies (12 atoms, 24 k-points, bands at 5 k-points): 12 s on 16 vCPUs (AMD EPYC).", "r²SCAN single point with independent-particle optics, 2 runs (12 atoms, 80 k-points): 9 s (1 k-point for the optics, 27 empty bands) and 1.9 min (45 empty bands) on 4 vCPUs (AMD EPYC).", "Together these used 12 vCPU-minutes."]}}